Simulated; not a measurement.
{"formula": "CrF3·9H2O", "space_group": "R3", "property": "magnetic ordering temperature, exchange couplings and magnons", "method": {"name": "r²SCAN+U+rVV10 (U = 1 eV on Cr) fit to collinear orders' energies, with a classical Monte Carlo", "program": "The DFT code and UppASD 6.0.2", "known_error": "On oxides and fluorides with a U it was mostly too low, and came within a quarter of the measured ordering temperature for 7 of 9 in our first test but only 1 of 11 in a second, where it gave 0.1 to 2 times the measured one, and it was far too high for a ferromagnetic iodide."}, "notes": ["These values belong to the calculated collinear order, which may well not be the real one, and another order would have others.", "The couplings are from the energies of collinear orders, with the relaxed crystal held. 6 runs were made, in cells of up to 62 atoms. The k-meshes have 18 to 27 points.", "The remaining notes are on the crystal's structure and ground state.", "In our tests on oxides, the gap in r²SCAN with a U missed measured ones by 0.5 eV on average, and was about as often too wide as too narrow.", "r²SCAN+U+rVV10 can choose the wrong magnetic order, or give one to a crystal that really has none."], "caution": "The crystal's structure or ground state is in some doubt; see the notes after the results.", "values": {"curie_temperature_K": null}, "structure": {"cell": {"a": 10.603, "c": 8.226}, "sites": [["Cr", "3a", 0, 0, 0], ["O", "9b", -0.0036, 0.1517, 0.1345], ["O", "9b", 0.1535, 0.1559, 0.868], ["O", "9b", 0.1852, 0.4285, 0.1001], ["H", "9b", 0.0451, 0.8551, 0.758], ["H", "9b", 0.0771, 0.4821, 0.7847], ["H", "9b", 0.1447, 0.4807, 0.162], ["H", "9b", 0.1484, 0.739, 0.5563], ["H", "9b", 0.1772, 0.7202, 0.1528], ["H", "9b", 0.1833, 0.0441, 0.2466], ["F", "9b", 0.0858, 0.5719, 0.2496]], "relaxed_in": "r²SCAN+U+rVV10 (U = 1 eV on Cr)", "starting_structure": "a calculated one from the Materials Project"}, "ground_state": {"method": "r²SCAN+U+rVV10", "program": "dft", "energy_above_hull_meV_per_atom": 5, "magnetic_order": "ferromagnetic", "kind_of_order_is_decided_in_this_method": false}, "notes_on_the_results": {"notes": ["They are fitted to E = −Σ J e·e over pairs of unit vectors, so a positive J favours parallel spins. There are 3 couplings, out to 8.2 Å, which take in those of longer bonds. They have as many terms as there are energies, so nothing tests the fit. The spins are Cr 3.0 μB, by the orders' net moments.", "No coupling reaches 0.01 meV, so its spins are as good as free, and there are no values.", "The remaining notes are on the crystal's structure and ground state.", "The magnetic order is undecided, since the lowest states are too close to rank with confidence."]}, "run_times": {"this_property": ["r²SCAN+U+rVV10 single point, 6 runs (62 atoms, spin-polarised): from 12 s (3×3×3 k-mesh) to 26 s (24 k-points) on 16 vCPUs (AMD EPYC), summing to 1.8 min."]}}